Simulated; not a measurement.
{"formula": "Ga3AlAs4", "space_group": "P-43m", "property": "second-order optical susceptibility", "method": {"name": "r²SCAN perturbation theory to third order, for the electrons at low frequency with the ions held", "program": "The DFT code, with our own scripts for the figures over directions", "known_error": "In our tests on CdTe, ZnGeP₂, GaAs and ZnO, whose gaps in r²SCAN are under 1.5 eV, the largest entries were 1.2, 1.2, 1.35 and 3.2 times those measured with infrared light (ZnO's by Zu et al., arXiv:2304.14532), and a smaller entry was far rougher."}, "notes": ["The response has local fields but no excitons, and keeps r²SCAN's own gap, which is about 1.3 eV on its k-mesh, though a mesh can miss the band edges.", "d is half of χ⁽²⁾, in Voigt's notation with x, y and z along a, b and c. Symmetry, and Kleinman's at low frequency, gives the entries that aren't listed, and all change sign in the inverted crystal.", "A powder's d is Kurtz and Perry's root mean square over orientations, which ignores phase matching. The largest d is a size, without its sign.", "A direction in square brackets is a lattice vector's.", "The remaining notes are on the crystal's structure and ground state.", "The gap in r²SCAN is typically 20 to 30% too narrow, by our tests."], "structure": {"cell": {"a": 5.671}, "sites": [["Ga", "3c", 0, 0.5, 0.5], ["Al", "1a", 0, 0, 0], ["As", "4e", 0.2498, 0.2498, 0.2498]], "relaxed_in": "r²SCAN", "starting_structure": "an ordered model of a disordered alloy, made by putting other elements into a structure from the Materials Project or the Crystallography Open Database and relaxing it with the learned potential PET-OMat"}, "values": {"powder_d_pm_per_V": 65.9, "largest_d_with_pump_and_harmonic_polarised_alike_pm_per_V": 90.1, "light_polarised_for_that_d": "along [111]", "d_pm_per_V": {"d14": 78.0}, "refractive_index": 3.257, "miller_ratio_pm_per_V": 0.074}, "ground_state": {"method": "r²SCAN", "program": "dft", "energy_above_hull_meV_per_atom": 3, "magnetic_order": "none"}, "notes_on_the_results": {"notes": ["Miller's ratio is the powder's d over the cube of the mean linear susceptibility. The run bounds its own numerical error at 0.14 pm/V in an entry of d."]}, "run_times": {"this_property": ["r²SCAN DFPT Raman tensors and χ⁽²⁾ with their ground state (8 atoms, 4×4×4 k-mesh, 10×10×10 k-mesh for the density and further k-points of its own for the field's response): 2.7 min on 16 vCPUs (AMD EPYC)."]}}